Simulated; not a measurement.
{"formula": "Cs2LiFe(CN)6", "space_group": "Fm-3m", "property": "effective masses", "method": {"name": "r²SCAN without spin–orbit coupling or phonons, as the bare bands' conductivity masses, averaged over each edge's carriers at 300 K", "program": "The DFT code and BoltzTraP2 26.3.1", "known_error": "We have no test on magnets or on bands as narrow as its electrons' and holes', whose masses depend strongly on the functional, and whose real carriers often hop as small polarons."}, "notes": ["The distance to the next band is the least at one k-point, among the states within 0.1 eV of the edge.", "The masses are averaged over magnetic domains.", "A density-of-states mass is that of one band with both spins which would hold as many carriers.", "The moments are held in their order, which a real crystal may have lost at 300 K. Another order, even of nearly the same energy, can halve or double a heavy mass.", "The remaining notes are on the crystal's structure and ground state.", "r²SCAN can choose the wrong magnetic order, or give one to a crystal that really has none."], "caution": "Some of these results are doubtful; see the notes after them.", "values": {"electron_mass_mₑ": 3.4, "electron_density_of_states_mass_mₑ": 1.8, "effective_density_of_conduction_states_at_300_K_per_cm3": 6.1e+19, "conduction_bottom_at": "Γ", "distance_to_the_next_conduction_band_of_its_spin_eV": 3.6, "distance_to_the_conduction_bottom_of_the_other_spin_eV": 3.36, "hole_mass_mₑ": 5.6, "hole_density_of_states_mass_mₑ": 5.4, "effective_density_of_valence_states_at_300_K_per_cm3": 3.2e+20, "valence_top_at": "X", "distance_to_the_next_valence_band_of_its_spin_eV": 0.01, "distance_to_the_valence_top_of_the_other_spin_eV": 0.6}, "structure": {"cell": {"a": 10.53}, "sites": [["Cs", "8c", 0.25, 0.25, 0.25], ["Li", "4a", 0, 0, 0], ["Fe", "4b", 0.5, 0.5, 0.5], ["C", "24e", 0.3189, 0, 0], ["N", "24e", 0.2084, 0, 0]], "relaxed_in": "r²SCAN", "starting_structure": "a measured one from the Crystallography Open Database"}, "ground_state": {"method": "r²SCAN", "program": "dft", "energy_above_hull_meV_per_atom": 117, "magnetic_order": "ferromagnetic", "kind_of_order_is_decided_in_this_method": false}, "notes_on_the_results": {"notes": ["The gap of these bands, 0.71 eV, is well under HSE06's, 2.84, but HSE06 can overstate the gaps of such compounds, so either may be the nearer.", "The remaining notes are on the crystal's structure and ground state.", "Learned potentials relaxed some other structures of this formula and put them higher, and DFT didn't calculate them, so one may still be lower.", "The magnetic order is undecided, since the lowest states are too close to rank with confidence.", "The gap depends on the order: in r²SCAN and on the same k-points, another state, with opposed spins and no net moment, has a gap that is 0.13 eV wider.", "A distortion to a lower symmetry strains the crystal by up to 1.3% and shifts atoms by up to 0.03 Å, which is averaged out in the structure that is given.", "Without a U, the gap in r²SCAN of a compound with moments on an open d shell can be several times too narrow."]}, "run_times": {"this_property": ["r²SCAN single point with band energies, 4 runs (16 atoms, 5×5×5 k-mesh, spin-polarised): from 13 s (bands at 32 k-points) to 30 s (bands at 320 k-points) on 16 vCPUs (AMD EPYC), summing to 92 s.", "BoltzTraP2, band interpolation and Boltzmann transport (16 atoms, 3 bands, 179 irreducible k-points): 5 s on 4 vCPUs (Intel Xeon).", "Together these used 25 vCPU-minutes."]}}